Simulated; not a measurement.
{"formula": "Ba2NiTeO6", "space_group": "Fm-3m", "property": "orbital make-up of the electronic states", "method": {"name": "r²SCAN+U (U = 2.4 eV on Ni), with Löwdin's projections of the states", "program": "our DFT code", "known_error": "In our tests on eleven compounds of Cr to Ni, VASP's U, which acts on other orbitals than our DFT code's, gave the d states 1 to 9 points more of the valence edge, in one made the lowest empty state another band's, and moved the d states' centre up by up to 0.4 eV and the anion's p down by up to 0.6 in the five where those were compared, while another choice of orbitals often changes a share by 10 to 60% of itself."}, "notes": ["Our DFT code projects the states on free atoms' orbitals, made orthogonal by Löwdin's method, and our own script averages over energy, so counts and shares are approximate.", "A shell's centre is the mean energy of the middle 80% of its filled states, over all its element's atoms, and its marks are the means around their 10% and 90% points. Its count includes its share of the bonds, so a formally empty shell has one too.", "What a shell has below the lowest energy that is counted, as in the 2s bands of N, O and F, is left out, so its count can be short.", "Energies are from the valence-band top, and states are counted down to −12 eV, or −17 for Ba 5p and Te 5s. A shell may have gaps between its marks, so its centre is a mean and needn't be a level. Weight in a distant band can pull a mark far out, and the centre too.", "The U lowers the filled states of the shell that it acts on and raises the empty ones, so these figures depend on its size.", "The shares of the highest filled and the lowest empty state are means over any states that are degenerate with them. Those within 0.3 eV can differ, since a flatter band nearby can outweigh that state.", "The empty d shell of Ba is projected on for the shares, and not for the counts.", "The d shell of Ba is wide enough to take in part of the neighbours' states, so its weight in the filled states can be too high.", "These states are calculated without spin–orbit coupling, which would split Ba 5p and Te 5p.", "The remaining notes are on the crystal's structure and ground state.", "In our tests on oxides of divalent Mn or Ni, the gap in r²SCAN with a U was mostly too narrow, by up to 1.8 eV.", "r²SCAN+U can choose the wrong magnetic order, or give one to a crystal that really has none."], "caution": "Some of these results are doubtful; see the notes after them.", "values": {"filled_shells": {"Ba 5p": {"electrons_per_atom": 5.9, "centre_eV": -10.03, "lower_mark_eV": -10.3, "upper_mark_eV": -8.4}, "Ni 3d": {"electrons_per_atom": 8.2, "centre_eV": -2.98, "lower_mark_eV": -5.0, "upper_mark_eV": -0.9}, "Te 5s": {"electrons_per_atom": 0.7, "centre_eV": -9.27, "lower_mark_eV": -10.1, "upper_mark_eV": -8.1}, "Te 5p": {"electrons_per_atom": 1.2, "centre_eV": -5.21, "lower_mark_eV": -6.1, "upper_mark_eV": -2.8}, "O 2p": {"electrons_per_atom": 5.2, "centre_eV": -1.92, "lower_mark_eV": -5.8, "upper_mark_eV": -0.3}}, "shares_within_0.3_eV_of_the_valence_band_top_percent": {"O 2p": 94, "Ni 3d": 3, "Ba 5d": 1, "the rest": 2}, "shares_within_0.3_eV_of_the_conduction_band_bottom_percent": {"Te 5s": 28, "O 2p": 26, "the rest": 46}, "shares_of_the_highest_filled_state_percent": {"O 2p": 99, "the rest": 1}, "shares_of_the_lowest_empty_state_percent": {"Te 5s": 28, "O 2p": 22, "the rest": 50}}, "structure": {"cell": {"a": 8.119}, "sites": [["Ba", "8c", 0.25, 0.25, 0.25], ["Ni", "4a", 0, 0, 0], ["Te", "4b", 0.5, 0.5, 0.5], ["O", "24e", 0.2611, 0, 0]], "relaxed_in": "r²SCAN+U (U = 2.4 eV on Ni)", "starting_structure": "a calculated one from the Alexandria database"}, "ground_state": {"method": "r²SCAN+U", "program": "our DFT code", "energy_above_hull_meV_per_atom": 6, "magnetic_order": "antiferromagnetic"}, "notes_on_the_results": {"notes": ["The highest energy at which Ba 5p holds most of the states is −9.69 eV, with no empty range between that and the next filled states.", "The rest of the states lies in shells that aren't named, such as most elements' outer s, or in no orbital, as between the atoms. At the conduction-band bottom it is so large that the named shells are a poor description. Most metals' empty p shells aren't projected on, so their neighbours' counts and shares take in part of that weight.", "The remaining notes are on the crystal's structure and ground state.", "The crystal lies 6 meV per atom above another structure of this formula, a measured one (COD 1537536) in space group R-3m."]}, "run_times": {"this_property": ["Our DFT code, r²SCAN+U single point with density of states, 2 runs (20 atoms, 75 k-points, 700-point k-mesh for the density of states, spin-polarised): 39 to 45 s each on 16 vCPUs (AMD EPYC).", "Of these, the runs added for the analysis of the shells (methods run: r²SCAN+U) used 10 vCPU-minutes.", "Of these, the runs added for the analysis of the band edges (methods run: r²SCAN+U) used 12 vCPU-minutes.", "A calculation may also rest on runs that weren't added for it."]}}